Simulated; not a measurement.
{"formula": "CdSn2O2BrCl", "space_group": "Cm", "property": "one free layer's structure and bands, and the energy to peel it off the crystal", "method": {"name": "r²SCAN+rVV10, with HSE06 for the gap that is marked so", "program": "dft", "known_error": "In our tests its exfoliation energies lay within the wide scatter of measurements for three crystals and 35% under the one measurement for a fourth, the gaps of 11 monolayers were on average a fifth narrower than tunnelling spectra give on a substrate (which itself narrows them), and the ionisation energies of three dichalcogenides were within 0.15 eV of the usual values on a substrate, so that with the narrow gaps their affinities came out 0.4 to 0.6 eV too large, while wide-gap BN's ionisation energy was 1.5 eV too small. Those tests were all without HSE06."}, "notes": ["Here k is in the reciprocal vectors of the layer's cell.", "The layer is polar, so its ionisation energies and affinities are for its lower face and then its upper one, by the heights in its structure.", "The layer's other figures leave out spin–orbit coupling.", "The layer was relaxed with about 14 Å of vacuum between its images, keeping its symmetry, and wasn't tested for distortions or unstable vibrations. Its cell is converged to about 0.3% by its stress, with any steps made between relaxations in fixed cells.", "The space group and the ground state are the bulk crystal's, as are the sizes of the errors in the later notes, though their warnings about the method hold for the layer too.", "The remaining notes are on the crystal's structure and ground state.", "The gap of an oxide of Zn, Cd, In or tetravalent Sn in r²SCAN+rVV10 is often half the real one."], "caution": "Some of these results are doubtful; see the notes after them.", "values": {"exfoliation_energy_meV_per_Å2": 17.0, "exfoliation_energy_meV_per_atom": 56, "layer_band_gap_eV": 2.93, "layer_gap_is_direct": null, "layer_least_direct_gap_eV": 2.96, "layer_least_direct_gap_at": "k = (0, 0.5)", "layer_band_gap_hse06_eV": 3.45, "layer_band_gap_with_spin_orbit_eV": 2.89, "layer_ionisation_energy_eV": [6.22, 6.24], "layer_electron_affinity_eV": [3.29, 3.31], "layer_step_in_vacuum_level_eV": 0.02, "layer_magnetic_order": "none", "layer_thickness_between_outermost_nuclei_Å": 3.84, "layer_strain_when_freed_percent": {"least": -0.3, "greatest": 0.1}, "layer_spacing_in_the_crystal_Å": 6.59, "shortest_contact_between_layers_Å": 3.82}, "structure": {"free_layer": {"layer_group_in_its_standard_setting": "cm11", "cell": {"a": 3.672, "b": 6.539, "gamma": 106.31}, "columns": ["element", "x", "y", "height_Å"], "atoms": [["Cd", 0.9995, 0.9989, 0.094], ["Sn", 0.7342, 0.4683, -1.357], ["Sn", 0.2647, 0.5295, 1.552], ["O", 0.1777, 0.3554, -0.294], ["O", 0.8213, 0.6427, 0.505], ["Br", 0.4663, 0.9326, -1.919], ["Cl", 0.5286, 0.0571, 1.919]], "relaxed_in": "r²SCAN+rVV10"}, "bulk_crystal": {"cell": {"a": 12.541, "b": 3.683, "c": 8.18, "beta": 126.27}, "sites": [["Cd", "2a", 0, 0, 0], ["Sn", "2a", 0.1789, 0, 0.7738], ["Sn", "2a", 0.818, 0, 0.2153], ["O", "2a", 0.1997, 0, 0.0573], ["O", "2a", 0.7975, 0, 0.9346], ["Br", "2a", 0.4114, 0, 0.6929], ["Cl", "2a", 0.5767, 0, 0.277]], "relaxed_in": "r²SCAN+rVV10", "starting_structure": "a calculated one from the Open Quantum Materials Database"}}, "ground_state": {"method": "r²SCAN+rVV10", "program": "dft", "energy_above_hull_meV_per_atom": 60, "magnetic_order": "none"}, "notes_on_the_results": {"notes": ["The layer's gap comes out indirect, with its valence top at a point near k = (0.17, 0.42) and its conduction bottom at k = (0, 0.5), but by under 0.1 eV, too little for the method to settle.", "In HSE06, by the DFT code, at the same positions and without spin–orbit coupling or a dipole correction, the layer's gap is 3.45 eV, direct or nearly so. The crystal's gap in HSE06 is 2.84 eV.", "In the DFT code's r²SCAN+rVV10, with no dipole correction, the layer's gap is 2.89 eV with spin–orbit coupling and 2.93 eV without.", "The shortest contact between the crystal's layers is Sn–Br, which may be partly a chemical bond, unlike those in the van der Waals crystals of our tests."]}, "run_times": {"this_property": ["r²SCAN+rVV10 single point, 13 runs (7 atoms): from 8 s (36 k-points, cell with vacuum) to 54 s (180 k-points) on 4 vCPUs, summing to 6.4 min.", "r²SCAN+rVV10 relaxation in a fixed cell, 4 runs (7 atoms, 36 k-points, cell with vacuum): from 6 s (6 steps) to 8 s (5 steps) on 16 vCPUs (AMD EPYC), summing to 27 s.", "r²SCAN+rVV10 single point with band energies, 2 runs (7 atoms, bands at 60 k-points, cell with vacuum): 6 s (24 k-points) and 10 s (36 k-points) on 16 vCPUs.", "r²SCAN+rVV10 single point with band energies, 2 runs (7 atoms, bands at 18 k-points, cell with vacuum): 14 s (36 k-points) and 30 s (24 k-points) on 4 vCPUs.", "HSE06 single point with band energies, 2 runs (7 atoms): 23 s (24 k-points, bands at 2 k-points, cell with vacuum) and 24 s (72 k-points, bands at 4 k-points) on 16 vCPUs (Intel Xeon).", "r²SCAN+rVV10+SOC single point with band energies (7 atoms, 24 k-points, bands at 13 k-points, cell with vacuum): 22 s on 16 vCPUs (Intel Xeon).", "Together these used 59 vCPU-minutes."]}}